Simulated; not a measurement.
{"formula": "Eu2RhH7", "space_group": "C2/c", "property": "electric field gradients and quadrupole couplings", "method": {"name": "r²SCAN", "program": "dft", "known_error": "In our tests on 74 crystals, none a known magnet or with a U, 83 quadrupole couplings lay typically 10% from the measured ones, but small ones can be far off, and in four salts with nearly degenerate d orbitals Fe's Mössbauer splittings were mostly 1.6 to 3 times too large."}, "notes": ["The gradients are for atoms at rest. Vzz is the tensor's principal value of largest size. A coupling is the size of eQVzz/h, for the isotope's tabulated quadrupole moment Q (Stone, IAEA, INDC(NDS)-0833, 2021). A site's number counts its element's sites in the structure's order.", "Spin–orbit coupling is left out, which can move the gradients at and beside Eu. In our tests it moved some heavy elements' by next to nothing, and Bi's in Bi₂Se₃ by over half.", "We haven't compared a gradient at Eu with measurement, so the known error doesn't cover it.", "The gradients are those of the magnetic state, whose order, uneven filling of the orbitals or slight distortion can give a site a gradient or an asymmetry that the structure's symmetry forbids. Where it makes a site's atoms differ, the largest is given. An NQR line leaves out the hyperfine field of that order, which would split it.", "Our tests had no ²H.", "The remaining notes are on the crystal's structure and ground state.", "r²SCAN can make the volume of a compound of divalent Eu 5% too small.", "r²SCAN can choose the wrong magnetic order in a metal."], "caution": "Some of these results are doubtful; see the notes after them.", "structure": {"cell": {"a": 13.265, "b": 9.396, "c": 7.865, "beta": 114.11}, "sites": [["Eu", "8f", 0.0958, 0.17, 0.0269], ["Eu", "8f", 0.1406, 0.4294, 0.473], ["Rh", "8f", 0.1698, 0.1469, 0.6958], ["H", "8f", 0.0536, 0.4014, 0.128], ["H", "8f", 0.077, 0.0414, 0.7195], ["H", "8f", 0.0968, 0.1517, 0.4655], ["H", "8f", 0.0995, 0.2895, 0.7227], ["H", "8f", 0.2344, 0.2511, 0.329], ["H", "8f", 0.2391, 0.0046, 0.681], ["H", "8f", 0.2469, 0.1428, 0.923]], "relaxed_in": "r²SCAN", "starting_structure": "a guess, made by putting other elements into another crystal's structure, and relaxing or resizing it with learned potentials"}, "values": {"sites": {"Eu1": {"Vzz_1e21_V_per_m2": 7.11, "asymmetry": 0.92, "Vzz_axis": "towards a neighbouring H", "isotope": "151Eu", "quadrupole_coupling_size_MHz": 155, "highest_NQR_line_MHz": 41.6}, "Eu2": {"Vzz_1e21_V_per_m2": 7.83, "asymmetry": 0.82, "Vzz_axis": "at 82° to the line to its nearest atom, an H", "isotope": "151Eu", "quadrupole_coupling_size_MHz": 171, "highest_NQR_line_MHz": 46.5}, "Rh": {"Vzz_1e21_V_per_m2": 2.37, "asymmetry": 0.54}, "H1": {"Vzz_1e21_V_per_m2": -0.07, "asymmetry": 0.78, "isotope": "2H", "quadrupole_coupling_size_MHz": 0.0052, "highest_NQR_line_MHz": 0.0049}, "H2": {"Vzz_1e21_V_per_m2": 0.97, "asymmetry": 0.16, "isotope": "2H", "quadrupole_coupling_size_MHz": 0.067, "highest_NQR_line_MHz": 0.053}, "H3": {"Vzz_1e21_V_per_m2": 0.95, "asymmetry": 0.07, "isotope": "2H", "quadrupole_coupling_size_MHz": 0.065, "highest_NQR_line_MHz": 0.05}, "H4": {"Vzz_1e21_V_per_m2": 0.82, "asymmetry": 0.23, "isotope": "2H", "quadrupole_coupling_size_MHz": 0.057, "highest_NQR_line_MHz": 0.046}, "H5": {"Vzz_1e21_V_per_m2": 0.92, "asymmetry": 0.13, "isotope": "2H", "quadrupole_coupling_size_MHz": 0.064, "highest_NQR_line_MHz": 0.05}, "H6": {"Vzz_1e21_V_per_m2": 0.94, "asymmetry": 0.16, "isotope": "2H", "quadrupole_coupling_size_MHz": 0.065, "highest_NQR_line_MHz": 0.052}, "H7": {"Vzz_1e21_V_per_m2": 0.96, "asymmetry": 0.15, "isotope": "2H", "quadrupole_coupling_size_MHz": 0.066, "highest_NQR_line_MHz": 0.052}}}, "ground_state": {"method": "r²SCAN", "program": "dft", "energy_above_hull_meV_per_atom": 0, "magnetic_order": "ferromagnetic"}, "notes_on_the_results": {"notes": ["At Rh, H1, H2, H3, H4, H5, H6 and H7, a coarser mesh of k-points may change the gradient by up to a quarter, or by 0.04 × 10²¹ V/m² where it is small.", "Where the asymmetry is near 1, Vzz's sign and axis say little.", "The remaining notes are on the crystal's structure and ground state.", "r²SCAN puts europium's filled 4f states too high, which often closes a gap, and then makes its magnetic order unreliable. In that functional the crystal's electrons nearly fill whole bands, so the real one may well be a semiconductor."]}, "run_times": {"this_property": ["r²SCAN single point with electric field gradients, 2 runs (40 atoms, spin-polarised): 2.2 min (147 k-points) and 4.2 min (252 k-points) on 16 vCPUs (Intel Xeon)."]}}